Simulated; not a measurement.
{"formula": "RbK2VF6", "space_group": "P2_1/c", "property": "relaxed structure and formation energy", "method": {"name": "r²SCAN+U (U = 1 eV on V)", "program": "dft", "known_error": "On oxides and halides with a U in our tests, it missed measured formation enthalpies by 0.03 eV per atom and volumes by 1% on average. Its competing phases and elements may have used any of our builds. Put on one zero, their energies agreed within 0.13 meV per atom in nine of ten, but about one magnetic run in fifty ended in another state."}, "notes": ["A learned potential took the relaxation's first steps, and DFT finished it. No distortion of lower symmetry was looked for, except any that an order of spins or orbitals brings, so the crystal may be unstable against one.", "The hull is built from a list of measured and predicted phases of these elements, in the same method. Most of those were relaxed by a learned potential and then loosely by DFT, which in a few left the potential's cell as it was.", "The energies of the metals with a U, and of O₂, F₂ and Cl₂, each have a shift that is fitted to measured formation enthalpies.", "In our tests on fluorides of Cr and Co, the method favoured the metal's higher valence by about 0.2 eV per metal atom, which bears on the energy above the hull.", "A label such as F1 counts that element's sites, in the structure's order.", "The formation energy is relative to bcc Rb, bcc K, V's fitted energy and F₂'s fitted energy.", "In our tests on five chlorides and bromides, the gap in r²SCAN with a U was up to 1.5 eV too narrow. We have tested no fluoride, whose gap may be several eV too narrow.", "r²SCAN+U can choose the wrong magnetic order, or give one to a crystal that really has none."], "caution": "Some of these results are doubtful; see the notes after them.", "values": {"formation_energy_eV_per_atom": -3.148, "energy_above_hull_meV_per_atom": 23, "band_gap_eV": 1.92, "gap_is_direct": false, "least_direct_gap_eV": 1.94, "density_g_per_cm3": 3.14, "volume_Å3_per_atom": 17.37, "magnetic_order": "ferromagnetic", "kind_of_order_is_decided_in_this_method": false, "net_moment_μB_per_formula_unit": 2.0, "dimensions_of_bonding": 3, "is_polar": false, "nearest_neighbours_Å": {"V–F": 1.95, "K–F": 2.62, "Rb–F": 2.67}, "neighbours": {"Rb": "6 F (2 at 2.67, 2 at 2.72 and 2 at 2.80 Å) [RbF₆ octahedron, angles 82 to 98°]", "K": "8 F at 2.62 to 3.38 Å [1 more F at 3.76 Å]", "V": "6 F (4 at 1.95 and 2 at 1.96 Å) [VF₆ octahedron]", "F1": "1 V at 1.95 Å, 3 K (1 at 2.64, 1 at 2.99 and 1 at 3.02 Å) and 1 Rb at 2.67 Å", "F2": "1 V at 1.96 Å, 3 K (1 at 2.66, 1 at 2.79 and 1 at 3.38 Å) and 1 Rb at 2.80 Å", "F3": "1 V at 1.95 Å, 2 K at 2.62 and 2.64 Å and 1 Rb at 2.72 Å"}, "shortest_distances_of_other_pairs_Å": {"Rb–K": 3.58, "K–V": 3.66}, "lowest_mixture_of_other_formulas": [{"formula": "K3VF6", "space_group": "P2_1/c", "share_of_atoms": 0.5, "formation_energy_eV_per_atom": -3.169, "structure_is_by_analogy": true}, {"formula": "Rb2KVF6", "space_group": "P2_1/c", "share_of_atoms": 0.5, "formation_energy_eV_per_atom": -3.173, "structure_is_from": "Alexandria"}], "energy_above_that_mixture_meV_per_atom": 23}, "structure": {"cell": {"a": 6.131, "b": 6.494, "c": 10.584, "beta": 124.48}, "sites": [["Rb", "2a", 0, 0, 0], ["K", "4e", 0.2239, 0.0553, 0.7432], ["V", "2d", 0.5, 0, 0.5], ["F", "4e", 0.198, 0.1624, 0.4569], ["F", "4e", 0.2724, 0.7446, 0.9207], ["F", "4e", 0.4113, 0.0657, 0.2961]], "relaxed_in": "r²SCAN+U (U = 1 eV on V)", "before_relaxation": {"source": "a calculated one from the Alexandria database", "space_group": "P2_1/c", "cell": {"a": 6.26, "b": 6.563, "c": 10.881, "beta": 124.81}, "sites": [["Rb", "2a", 0, 0, 0], ["K", "4e", 0.2268, 0.0523, 0.7441], ["V", "2d", 0.5, 0, 0.5], ["F", "4e", 0.1973, 0.1641, 0.4553], ["F", "4e", 0.2732, 0.7475, 0.9227], ["F", "4e", 0.4103, 0.0619, 0.2965]]}}, "notes_on_the_results": {"notes": ["The lowest orders that were compared lie within 1 meV per magnetic atom of each other, so in this method the crystal would order only below about 10 K, if at all, unless other pairs of spins couple more strongly.", "Another structure of this formula, one from the Materials Project in space group Fm-3m, lies 65 meV per atom above the crystal.", "The magnetic order is undecided, since the lowest states are too close to rank with confidence.", "Occupations of the d shells' natural orbitals, out of 1 for each spin, with U = 1 eV on V: V, majority 0.99 × 2, 0.20 × 2, 0.11 and minority 0.18 × 2, 0.09, 0.07 × 2.", "The electrons with a U may settle in several states, and this is the lowest that a search found in this cell.", "The band gap is indirect, from the zone-boundary point k = (0.5, 0, 0) to Γ. Both edges of the gap belong to the majority spin. The least direct gap within one spin lies at the zone-boundary point k = (0.5, 0.5, −0.5). Here k is in the reciprocal axes of the conventional cell."]}, "run_times": {"relaxation_and_ground_state": ["The learned potential PET-OMat, first guess at the structure, which DFT may not use (20 atoms): 9 s on 4 vCPUs (AMD EPYC).", "r²SCAN+U single point, 9 runs (20 atoms): from 8 s (24 k-points, light settings) to 69 s (36 k-points, spin-polarised) on 4 vCPUs, summing to 4.3 min.", "r²SCAN+U single point, 10 runs (spin-polarised): from 5 s (20 atoms, 24 k-points, light settings) to 2.0 min (40 atoms, 60 k-points) on 16 vCPUs, summing to 6.7 min.", "r²SCAN+U search for the lowest filling of the orbitals, 2 runs (20 atoms, 8 k-points, spin-polarised, light settings): 29 to 84 s each on 4 vCPUs.", "r²SCAN+U relaxation (20 atoms, 36 k-points, spin-polarised, 5 steps): 10 s on 16 vCPUs (AMD EPYC).", "r²SCAN+U single point with band energies, 2 runs (20 atoms, 120 k-points, spin-polarised): 13 s (bands at 42 k-points) and 46 s (bands at 74 k-points) on 16 vCPUs.", "Together these used 2.5 vCPU-hours."]}}